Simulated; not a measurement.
{"formula": "La2FeSbO7", "space_group": "Imma", "property": "magnetocrystalline anisotropy and orbital moments", "method": {"name": "r²SCAN with spin–orbit coupling, in the projected form, by second variation, without the spins' canting", "program": "dft", "known_error": "On insulators with first-row d³ or high-spin d⁵ ions in our tests, it missed the measured anisotropy by up to 0.35 meV per magnetic atom. On eight of those in the DFT code, second variation missed by up to 0.13 meV, which was half of that crystal's measured value, and gave the wrong sign for one with a tiny anisotropy. r²SCAN has no unique form for spins that can tilt. On 60 random magnets with small cells, in the DFT code but with older PAW data and coarser k-meshes, the spin–orbit part in its multicollinear form, which we trust less, differed from the projected form's by a median of 21%, and had the other sign for 6."}, "notes": ["The anisotropy is for 0 K, and includes the dipolar energy. We haven't tested the orbital moments against measurements.", "An element's sites are numbered as they come in the structure.", "The remaining notes are on the crystal's structure and ground state.", "In our tests on oxides, the gap in r²SCAN with a U missed measured ones by 0.5 eV on average, and was about as often too wide as too narrow.", "r²SCAN+U can choose the wrong magnetic order, or give one to a crystal that really has none."], "values": {"anisotropy_constant_MJ_per_m3": 0.089, "anisotropy_energy_meV_per_magnetic_atom": 0.083, "easy_axis": "b", "hard_axis": "a", "direction_is_clear_of_the_known_error": false, "orbital_moments_μB": {"spins along b": {"Fe": 0.016}, "spins along c": {"Fe": 0.015}}}, "structure": {"cell": {"a": 7.45, "b": 7.532, "c": 10.566}, "sites": [["La", "4a", 0, 0, 0], ["La", "4c", 0.25, 0.25, 0.25], ["Fe", "4d", 0.25, 0.25, 0.75], ["Sb", "4b", 0, 0, 0.5], ["O", "4e", 0, 0.25, 0.1262], ["O", "4e", 0, 0.25, 0.4282], ["O", "4e", 0, 0.25, 0.8298], ["O", "16j", 0.1957, 0.0422, 0.6241]], "relaxed_in": "r²SCAN+U (U = 2.5 eV on Fe)", "starting_structure": "a guess, made by putting other elements into another crystal's structure, and relaxing or resizing it with learned potentials"}, "ground_state": {"method": "r²SCAN+U", "program": "dft", "energy_above_hull_meV_per_atom": 18, "magnetic_order": "antiferromagnetic"}, "notes_on_the_results": {"notes": ["In the calculated order, spins are opposed in all of the Fe–Fe pairs at 3.73 Å. The real crystal's pattern can be another.", "Spin–orbit coupling is added to the collinear state by second variation. In r²SCAN the spin moments within atomic spheres are Fe ±3.95, O4 ±0.07 μB. This calculation leaves out the U, so its moments and gap differ from the ground state's. Without spin–orbit coupling, and on a rough k-mesh, the gap is about 1.7 eV.", "The easiest direction comes out as b. Spins along c cost 0.083 meV per magnetic atom more, and along a, the hardest, 0.187. The barrier between the first two is K = 0.089 MJ/m³, to within about 0.001 from the k-points and their smearing. In our tests on insulators semilocal functionals have missed by as much as this K, so which direction is easiest is in some doubt.", "In meV per magnetic atom, the energy along c less that along b is made of +0.074 from spin–orbit coupling in second variation and +0.009 from the dipolar fields between the atoms (without a sample's shape). Half the change in each element's spin–orbit energy is La +0.014, Fe +0.050, Sb +0.006, O +0.002. That splits what two elements cause together equally between them, and would add up to the first part if second order were exact.", "Orbital moments are means over a site's atoms, projected on orthogonalised (Löwdin) atomic orbitals, in second variation, and positive where parallel to the atom's spin.", "The dipolar part is summed over the spin density of the run without spin–orbit coupling. It leaves out each atom's field on itself, taking an atom to be all the points that lie nearest to it. With touching spheres as the atoms, it would be +0.007 meV per magnetic atom, in place of +0.009.", "In its projected form, r²SCAN sees the spin density only along the direction that is being tested, so a tilt of the spins away from that direction has no exchange field. Symmetry lets the spins cant when they lie along some of these directions. The projected form leaves out the energy of that canting, which can exceed the whole anisotropy, and reverse its sign. Second variation in the multicollinear form, which includes canting but can also give an ion a false anisotropy, above all one of spin ½, would make the whole energy along c less that along b +0.079 meV per magnetic atom, in place of +0.083.", "The finest k-mesh has 216 points, with a smearing of 0.05 eV. The directions are compared by their free energies at that smearing. The PAW data and the cutoff, of 594 eV, are the defaults of the DFT code."]}, "run_times": {"this_property": ["r²SCAN single point (22 atoms, 3×3×3 k-mesh, spin-polarised): 44 s on 4 vCPUs (Intel Xeon).", "NumPy and SciPy, dipolar sum over the spin density: 39 s on 4 vCPUs (Intel Xeon).", "r²SCAN single point with force-theorem magnetic anisotropy, continued from the converged state, 2 runs (22 atoms, 3×3×3 k-mesh, 6×6×6 k-mesh for the non-self-consistent bands, spin-polarised): 7.9 to 9.4 min each on 4 vCPUs (Intel Xeon).", "Together these used 75 vCPU-minutes."]}}